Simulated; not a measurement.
{"formula": "InAl2F9", "space_group": "P321", "property": "Pockels effect", "method": {"name": "r²SCAN perturbation theory for χ⁽²⁾, the Raman tensors, the Born charges and the vibrations at Γ, in a clamped cell at 0 K and at low optical frequency", "program": "The DFT code, with our own scripts for combining those by Veithen, Gonze and Ghosez's formula", "known_error": "In our tests on ten bulk crystals with gaps over 1.5 eV in r²SCAN, a main entry was typically 16% from the measured one and 0.6 to 1.3 times it, but three or four times off against films of AlN and GaN, and other entries were rougher."}, "notes": ["r is in Voigt's notation, with x along a and z along c. Symmetry gives the entries that aren't listed, and all change sign in the inverted crystal.", "Each largest value is over all polarisations of the light and directions of the field. The field's sense, which isn't given, is the one that makes r positive, and its parts' signs follow that.", "A field E changes the refractive index n by −n³rE/2.", "A direction in square brackets is a lattice vector's.", "The remaining notes are on the crystal's structure and ground state.", "The gap of a halide in r²SCAN is typically 25 to 35% too narrow, by our tests."], "structure": {"cell": {"a": 5, "c": 6.775}, "sites": [["In", "1a", 0, 0, 0], ["Al", "2d", "1/3", "2/3", 0.351], ["F", "3f", 0.5864, 0, 0.5], ["F", "6g", 0.0761, 0.352, 0.1933]], "relaxed_in": "r²SCAN", "starting_structure": "a calculated one, made by putting other elements into a structure from the Materials Project or the Crystallography Open Database and relaxing it with the learned potential PET-OMat"}, "values": {"largest_r_pm_per_V": 0.6, "largest_n3r_pm_per_V": 1.71, "largest_n3r_over_the_permittivity_along_the_field_pm_per_V": 0.35, "of_the_largest_r": {"light_polarised": "along [1 −1 −1]", "field": "along [110]", "electrons_part_pm_per_V": 0.13, "ions_part_pm_per_V": 0.47, "clamped_permittivity_along_the_field": 4.96, "vibrations_that_give_most": [{"frequency_cm-1": 187, "part_pm_per_V": 0.25, "kinetic_energy": "52% on F and 45% on In"}, {"frequency_cm-1": 394, "part_pm_per_V": 0.13, "kinetic_energy": "50% on F and 46% on Al"}, {"frequency_cm-1": 278, "part_pm_per_V": -0.12, "kinetic_energy": "90% on F"}]}, "r_pm_per_V": {"r41": -0.48, "r11": -0.2}, "electrons_parts_pm_per_V": {"r41": 0.0, "r11": -0.21}, "ions_parts_pm_per_V": {"r41": -0.48, "r11": 0.01}, "refractive_indices_for_light_polarised": {"across c": 1.416, "along c": 1.432}}, "ground_state": {"method": "r²SCAN", "program": "dft", "energy_above_hull_meV_per_atom": 28, "magnetic_order": "none"}, "notes_on_the_results": {"notes": ["The electrons' response keeps r²SCAN's own gap, which is about 6.4 eV on its k-mesh, though a mesh can miss the band edges. The cell is clamped, as above its acoustic resonances, so the part that a piezoelectric strain adds is left out.", "The product n³r is largest for about the same light and field as r.", "The ratio of n³r to the clamped permittivity along the field is largest for about the same light and field as r."]}, "run_times": {"this_property": ["r²SCAN DFPT Raman tensors and χ⁽²⁾ with their ground state (12 atoms, 3×3×3 k-mesh, 48-point k-mesh for the density and further k-points of its own for the field's response): 22 s on 16 vCPUs (Intel Xeon).", "r²SCAN DFPT Γ-point phonons, permittivity and Born charges with their ground state (12 atoms, 100 k-points, further k-points of its own for the field's response): 20 s on 16 vCPUs (AMD EPYC).", "Together these used 11 vCPU-minutes."]}}